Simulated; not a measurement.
{"property": "adsorption energy", "adsorbate": "RuCp2", "adsorbate_name": "bis(cyclopentadienyl)ruthenium", "adsorbate_formula": "C10H10Ru", "surface": "bare monoclinic ZrO₂(001)", "series": ["Adsorption of RuCp2 on monoclinic ZrO₂(001), changing how the surface is ended"], "definition": "The energy of the slab with one adsorbate, less those of the relaxed clean slab and the free adsorbate, so that a negative one means binding. It has no zero-point, thermal or spin–orbit term.", "method": "Plane-wave PAW DFT, with a dipole correction and Gaussian smearing of 0.01 eV, extrapolated to none. r²SCAN+rVV10 relaxed the slabs at a cutoff of 570 eV with the Γ point. rev-vdW-DF2, RPBE-D3, HSE06-D3 and ωB97M-V are self-consistent single points on those structures, at 510 eV (570 for ωB97M-V). D3 is the dftd3 library's, with zero damping for RPBE and Becke–Johnson damping for HSE06. The free adsorbate is in a box, at Γ, relaxed from a conformer that the learned potential OrbMol chose. The DFT code's cutoffs are the middle of a smooth edge, and its single points have its search for lower electronic states. The slab's runs have no spin, and that with the adsorbate was tested for a magnetic state.", "slab": "The slab was cut from the bulk crystal, with 4 trilayers, of which the lowest is held. Its back is bare and relaxed. Its cell has 64 O and 32 Zr, and one adsorbate on one side, which is 0.93 per nm².", "search": "The learned potential PET-MAD with D3 and another learned potential proposed poses from 240 starts and 48 further moves. DFT took a few steps in 14 trials, and went on to relax 3. The search was for the whole molecule, and didn't look for its reactions, whose products may lie much lower. A further search with PET-MAD, from 80 more starts, let the molecule's ligands slip on its metal, and DFT's trials include its best whole poses. Starts were put in contact, so a barrier may lie between the gas and a structure here.", "known_errors": "Against 25 measured energies of small molecules on bare MgO, TiO₂ and ZnO, r²SCAN+rVV10 passed our check. It missed them by 0.12 eV on average (20% of their mean), always binding too strongly, and changes between like cases by 0.08 eV (23%). The other methods' errors in the energies were 9% in rev-vdW-DF2, 17% in RPBE-D3, 24% in HSE06-D3 and 19% in ωB97M-V. None of those adsorbates had Ru, so this case counts as unchecked. In 76 adsorptions of molecules on silicon and, less often, its oxide and nitride, mostly weak ones, the mean differences from our values corrected to CCSD(T) were 8% (0.05 eV) for r²SCAN+rVV10, 10% for rev-vdW-DF2, 12% for ωB97M-V, 15% for RPBE-D3 and 17% for HSE06-D3. In 70 random cases, two searches that were at least as thorough as this one differed by over 0.05 eV in five (by up to 1.2 eV, or about 50%), and in a sixth only one of them found a minimum with the molecule whole. So a lower structure is missed in a few per cent or more. In 25 cases, 1.3 to 2 times the area moved the energy by 0.02 eV on average (1%), and 0.19 at most. In 27 cases on nine crystalline faces, a slab half as thick again moved it by 0.01 eV on average (1%) and 0.08 at most, but on rutile TiO₂(110) the thickness moved it by up to 0.3 eV (12%).", "notes": ["The energies here count from a higher, metastable form."], "adsorption_energy_eV": {"r²SCAN+rVV10": -1.29, "rev-vdW-DF2": -0.94, "RPBE-D3": -0.89, "HSE06-D3": -1.55, "ωB97M-V": -1.38}, "agreement": "The 5 functionals agree on the sign. They span 0.66 eV, or 51% of r²SCAN+rVV10's value.", "in_r²SCAN+rVV10": {"geometry": {"about": "A bond here is a distance within 0.4 Å of the sum of two covalent radii, or 0.3 Å with H.", "binding": "1 of its C is bonded to 1 Zr of the surface. Within the slab 1 Zr–O bond opened and 1 Zr–O bond formed.", "bonds_to_the_surface": {"adsorbate C (which had bonds to 2 C, 1 H and 1 Ru) to surface Zr (which had bonds to 5 O)": {"ang": [2.74], "bond_index_ICOBI": [0.13]}}, "height_of_its_lowest_C_over_the_outermost_O_ang": 1.05, "its_most_changed_bonds_free_and_adsorbed_ang": {"Ru–C": [[2.177, 2.197], [2.177, 2.195], [2.177, 2.186], [2.178, 2.186]], "C–C": [[1.429, 1.444], [1.429, 1.422], [1.429, 1.423], [1.429, 1.424]], "C–H": [[1.079, 1.091], [1.079, 1.087], [1.079, 1.08], [1.079, 1.08]]}, "largest_move_in_the_slab_but_for_H_ang": {"O": 1.89}, "shortest_distance_to_its_periodic_images_ang": 5.84}, "parts_of_the_energy_eV": {"straining_the_slab": 0.48, "straining_the_adsorbate": 0.23, "between_its_periodic_images_without_the_slab": -0.01, "joining_the_two_in_those_shapes": -1.99}, "rVV10's_term_within_the_whole_eV": -0.67, "bader_charges_e": {"net_on_the_adsorbate's_atoms": 0.09, "at_its_closest_bonds_before_and_after": {"adsorbate C (which had bonds to 2 C, 1 H and 1 Ru)": [-0.11, -0.23], "surface Zr (which had bonds to 5 O)": [2.61, 2.53]}}, "dipole_of_the_free_adsorbate_debye": 0.0, "shift_of_the_vacuum_level_on_adsorption_eV": -1.32, "other_relaxed_structures": [{"binding": "2 of its C are each bonded to 1 Zr of the surface. Within the slab 1 Zr–O bond opened and 1 Zr–O bond formed.", "closest_bonds": ["adsorbate C (which had bonds to 2 C, 1 H and 1 Ru) to surface Zr (which had bonds to 5 O), 2.64 Å", "adsorbate C (which had bonds to 2 C, 1 H and 1 Ru) to surface Zr (which had bonds to 5 O), 2.73 Å"], "energy_from_the_same_zero_eV": -1.23}, {"binding": "Its H is near enough to the surface's Zr for a long or partial bond.", "closest_bonds": ["adsorbate H (which had bonds to 1 C) to surface Zr (which had bonds to 5 O), 2.41 Å"], "energy_from_the_same_zero_eV": -0.7}], "structure": {"about": "In Å, from the slab's nearest atom, with z along the outward normal.", "cell_ang": [[10.255, 0.0, 0.0], [0.0, 10.464, 0.0], [0.0, 0.0, 31.0]], "adsorbate": ["Ru -0.97 -4.20 2.74", "C -1.00 -6.25 3.48", "C -0.22 -6.20 2.29", "C -1.08 -5.76 1.23", "C -2.40 -5.54 1.78", "C -2.33 -5.84 3.17", "H -0.64 -6.53 4.45", "H 0.82 -6.44 2.18", "H -0.82 -5.86 0.18", "H -3.32 -5.21 1.29", "H -3.15 -5.76 3.87", "C 0.59 -2.65 2.88", "C 0.22 -3.09 4.18", "C -1.17 -2.79 4.38", "C -1.66 -2.18 3.20", "C -0.58 -2.09 2.27", "H 1.55 -2.74 2.40", "H 0.87 -3.58 4.89", "H -1.74 -3.02 5.27", "H -2.67 -1.85 3.01", "H -0.62 -1.57 1.33"], "nearest_atoms_of_the_slab": ["O 0.00 0.00 0.00", "O -5.12 -5.29 -0.05", "O 2.43 -2.47 0.29", "O -2.33 -5.38 -1.55", "Zr -1.78 -3.72 -0.45", "O -0.17 -7.75 -1.23", "O 1.95 -5.30 0.23", "Zr -3.89 -6.63 -0.85", "O -2.99 -2.49 0.38", "O -0.32 -2.69 -1.24", "Zr 1.22 -1.38 -0.82", "Zr 1.69 -6.84 -0.94", "O -2.80 -8.04 0.25", "O 0.52 -5.74 -2.56", "O 2.58 -8.25 0.23", "Zr -1.47 -9.17 -0.67", "Zr -0.99 -7.00 -3.17", "Zr 3.41 -4.11 -0.53", "O -2.49 -8.15 -2.37", "O -2.40 -0.23 -1.77"]}}, "orbital_levels_from_the_vacuum_eV": {"about": "A thin slab's edges differ from a thick crystal's, and may be those of either face. An empty level within 1.2 eV of the vacuum is left out.", "r²SCAN+rVV10": {"clean_slab_over_the_whole_zone": {"highest_filled": -7.34, "lowest_empty": -3.36}, "free_adsorbate": {"highest_filled": -4.82}, "with_the_adsorbate_on_the_mesh": {"highest_filled": -5.17, "lowest_empty": -2.04, "shares_of_those_on_the_adsorbate": [0.98, 0.0]}}, "HSE06": {"clean_slab_over_the_whole_zone": {"highest_filled": -8.05, "lowest_empty": -2.99}, "free_adsorbate": {"highest_filled": -5.63}, "with_the_adsorbate_on_the_mesh": {"highest_filled": -5.93, "lowest_empty": -1.72, "shares_of_those_on_the_adsorbate": [0.98, 0.0]}}}, "runs_below": "They are those on the slab with its adsorbate, and any that ran out of memory. The references' had like inputs, and are left out with their warnings. The first steps were stopped after six on purpose, which the DFT code can call a failure.", "run_times": ["relaxations with a learned potential, and not DFT (117 atoms): 26 s on one shared H100.", "search for poses with the learned potential PET-MAD-S 1.6.0 and D3, 2 runs (117 atoms): 1,127 to 1,637 s each on 16 vCPUs (AMD EPYC).", "r²SCAN+rVV10 first steps from several poses in the DFT code, 4 runs (117 atoms): 270 to 630 s each on 8 vCPUs (AMD EPYC, Intel Xeon).", "r²SCAN+rVV10 relaxation, 3 runs (117 atoms): 241 to 349 s each on 8 vCPUs (Intel Xeon).", "r²SCAN+rVV10 single point, 3 runs (117 atoms): 164 to 592 s each on 8 vCPUs (AMD EPYC, Intel Xeon).", "rev-vdW-DF2 and RPBE single points (117 atoms): 67 s on 8 vCPUs (Intel Xeon).", "HSE06 single point (117 atoms): 548 s on 8 vCPUs (Intel Xeon).", "ωB97M-V single point (117 atoms): 2,352 s on 8 vCPUs (Intel Xeon)."]}